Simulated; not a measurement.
{"formula": "FeAl6", "space_group": "Cmcm", "property": "a calculation that gave no result", "of": {"calculation": "a core-hole calculation", "settings": {"element": "Fe", "functional": "hse06"}}, "method": {"name": "a core-hole calculation in HSE06, for the crystal as relaxed in r²SCAN", "program": "dft"}, "notes": ["The remaining notes are on the crystal's structure and ground state.", "r²SCAN puts the magnetic metals Cr, Fe and Co too low in energy beside many of their compounds, so one that has been made can seem unstable, most of all where that element is among its competing phases."], "structure": {"cell": {"a": 7.38, "b": 6.408, "c": 8.682}, "sites": [["Fe", "4c", 0, 0.0386, 0.25], ["Al", "8e", 0.1767, 0, 0], ["Al", "8f", 0, 0.3524, 0.0984], ["Al", "8g", 0.1819, 0.7088, 0.25]], "relaxed_in": "r²SCAN", "starting_structure": "a calculated one from the Materials Project"}, "ground_state": {"method": "r²SCAN", "program": "dft", "energy_above_hull_meV_per_atom": 6, "magnetic_order": "none"}, "notes_on_the_results": {"notes": ["The DFT code gave no binding energy, since with the hole the supercell's moments or occupations changed by more than it allows for a hole."]}, "run_times": {"this_calculation": ["HSE06 single point (14 atoms, 128 k-points): 89 s on 16 vCPUs (AMD EPYC).", "HSE06 ΔSCF core-level binding energy from a ground state and a spin-polarised core-hole run, with its final state rejected (56 atoms, 32 k-points): 68 min on 32 vCPUs (AMD EPYC).", "Together these used 37 vCPU-hours."]}}